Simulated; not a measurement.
{"formula": "Ba2PdAl4Si3", "space_group": "P-4m2", "property": "optical response and colour of a metal", "method": {"name": "r²SCAN", "program": "dft", "known_error": "In our tests on 21 metals, its reflectance near 633 nm missed the measured one by 4 percentage points in the median, but by 19 to 28 in copper, TiN and AuAl₂, and in an earlier test by 38 in VN."}, "notes": ["The spectrum is that of independent particles, without local fields or spin–orbit coupling. The free electrons' damping isn't calculated, but taken as 0.1 eV. The transitions between bands are smeared by 0.1 eV, and their lifetimes, which would smooth peaks and dips, are left out.", "A reflectance is a flat surface's at normal incidence, and the colour is that of its mirror reflection in daylight. They and ε are means over polarisations. The film is free-standing and has that mean ε, and the sunlight is AM1.5G. The sphere is far smaller than the wavelength, and a value for a range is a mean over photon energy. The dip is the lowest clear local minimum from 390 to 750 nm, and its place is only rough.", "The lowest plasmon is taken as the first energy at which ε₁ rises through zero with an ε₂ under 2, or under 5 if that zero is sharp. The strongest peak of energy loss can lie far higher. Over 8 eV ε₁ often grazes zero, so the plasmon can be many eV wide, and another zero could have counted. Its energy hasn't been tested against measurement."], "values": {"unscreened_plasma_energy_of_free_electrons_eV": 3.27, "least_unscreened_plasma_energy_over_polarisations_eV": 1.39, "polarisation_of_plasmon_and_onset": "across c", "lowest_plasmon_eV": 12.62, "interband_onset_eV": null, "reflectance_percent": {"450 nm": 54, "550 nm": 48, "633 nm": 49, "650 nm": 49}, "permittivity_at_633_nm": {"ε1": 1.8, "ε2": 16}, "dip_in_reflectance": {"wavelength_nm": 570, "reflectance_percent": 48}, "interband_ε2": {"0.5 eV": 74, "0.75 eV": 35, "1 eV": 32, "1.25 eV": 32, "1.5 eV": 22, "2 eV": 16, "3 eV": 16, "5 eV": 7.5}, "colour_CIELAB": {"L*": 75, "a*": 2, "b*": -5, "C*": 5}, "sunlight_absorbed_by_an_opaque_piece_percent": 43, "daylight_through_a_10_nm_film_percent": 26, "width_of_hyperbolic_range_eV": 0.0, "absorption_of_a_small_sphere_in_water_um2_per_um3": {"400 to 700 nm": 14, "700 to 1350 nm": 5.5}, "mean_interband_ε2_from_800_to_2500_nm": 35}, "structure": {"cell": {"a": 4.481, "c": 10.694}, "sites": [["Ba", "2g", 0, 0.5, 0.2475], ["Pd", "1a", 0, 0, 0], ["Al", "1c", 0.5, 0.5, 0.5], ["Al", "1d", 0, 0, 0.5], ["Al", "2g", 0, 0.5, 0.8837], ["Si", "1b", 0.5, 0.5, 0], ["Si", "2g", 0, 0.5, 0.6245]], "relaxed_in": "r²SCAN", "starting_structure": "a calculated one from the Alexandria database"}, "ground_state": {"method": "r²SCAN", "program": "dft", "energy_above_hull_meV_per_atom": 117, "magnetic_order": "none"}, "notes_on_the_results": {"notes": ["The free electrons' plasma energy is 3.27 eV (3.9 across c and 1.4 along c). The plasmon is given for light polarised across c, where the crystal conducts best. That polarisation's ε₁ first rises through zero at 2.02 eV, but with an ε₂ of 16 that is too damped to count as a plasmon. The lowest zero that is sharp, or has little loss, is the plasmon at 12.62 eV.", "Up to 8 eV, the mean ε₂ of the transitions between bands has a local peak of 20 at 2.6 eV. For light polarised across c, the ε₂ of the transitions between bands is already over 1 at 0.3 eV, the lowest energy that is looked at, so no onset is given. A clear window, in which it stays under 1 just above the plasmon, is looked for only where the plasmon lies under 5 eV.", "At 633 nm, by axis, ε is −0.43 + 16i across c and 6.3 + 17i along c. Depending on the polarisation, it reflects 50% across c and 46% along c, a contrast of 4 points.", "The absorption of a small sphere of it in water has no strong, clear peak between 0.5 and 5 eV, but rises to 70 μm² per μm³ by 5 eV. The sphere's plasmon needs ε₁ near −3.5 and a small ε₂.", "From 0.3 eV, the lowest energy that is looked at, to 2.02 eV, ε₁ is negative for one polarisation and positive for another, and that is the widest of several such stretches. But to count as hyperbolic it has to be larger in size than ε₂ in both, and no such range is 0.05 eV wide. Within that stretch it comes nearest at 0.68 eV, where ε is −46 + 53i across c and 27 + 25i along c."]}, "run_times": {"this_property": ["r²SCAN single point with independent-particle optics (10 atoms, 294 k-points, 147-point k-mesh for the optics, 110 bands, k·p interpolation between the k-points): 61 s on 4 vCPUs (AMD EPYC)."]}}